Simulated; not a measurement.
{"formula": "AuInSnS3", "space_group": "Cmcm", "property": "elastic stiffness", "method": {"name": "r²SCAN, from the stresses under strains of about 1% with the atoms relaxed, at 0 K", "program": "dft", "known_error": "In our tests of r²SCAN on semiconductors and insulators without moments, the bulk modulus was typically 6% from the measured one (167 crystals), and the shear modulus 4%, mostly too high (57)."}, "notes": ["The constants are the independent ones, in Voigt's notation, with x along a and y in the plane of a and b.", "The first three moduli are a polycrystal's, as Hill's means of Reuss's and Voigt's bounds, and they give the sound speeds and the Debye temperature. The hydrostatic bulk modulus is a single crystal's, in the limit of zero pressure. The minimum conductivity is Cahill's estimate of what vibrations alone would carry in the same solid fully disordered, at high temperature, and isn't the crystal's.", "An elastically stable crystal can still have unstable vibrations.", "The values leave out spin–orbit coupling."], "structure": {"cell": {"a": 3.842, "b": 14.207, "c": 10.196}, "sites": [["Au", "4c", 0, 0.3435, 0.25], ["In", "4a", 0, 0, 0], ["Sn", "4c", 0, 0.6844, 0.25], ["S", "4c", 0, 0.0548, 0.25], ["S", "8f", 0, 0.3747, 0.0248]], "relaxed_in": "r²SCAN", "starting_structure": "a calculated one from the Open Quantum Materials Database"}, "values": {"bulk_modulus_GPa": 49.1, "shear_modulus_GPa": 24.1, "young_modulus_GPa": 62.2, "poisson_ratio": 0.29, "elastically_stable": true, "elastic_constants_GPa": {"C11": 86.6, "C12": 27.5, "C13": 35.2, "C22": 54.2, "C23": 33.4, "C33": 147, "C44": 15.0, "C55": 25.8, "C66": 24.9}, "density_g_per_cm3": 6.29, "hydrostatic_bulk_modulus_GPa": 44.8, "bulk_modulus_bounds_GPa": [44.8, 53.4], "shear_modulus_bounds_GPa": [22.3, 25.9], "universal_anisotropy_index": 1.0, "bulk_over_shear_modulus": 2.03, "young_moduli_along_x_y_z_GPa": [70.0, 41.8, 122], "linear_compressibilities_along_x_y_z_per_TPa": [6.25, 14.0, 2.13], "longitudinal_sound_speed_km_per_s": 3.6, "transverse_sound_speed_km_per_s": 1.96, "mean_sound_speed_km_per_s": 2.19, "debye_temperature_K": 228, "minimum_lattice_thermal_conductivity_W_per_m_K": 0.51}, "ground_state": {"method": "r²SCAN", "program": "dft", "energy_above_hull_meV_per_atom": 23, "magnetic_order": "none"}, "notes_on_the_results": {"notes": ["The remaining notes are on the crystal's structure and ground state.", "At its size, the gap in r²SCAN is typically 20 to 40% too narrow, by our tests, and can be under half the real one."]}, "run_times": {"this_property": ["r²SCAN relaxation in a fixed cell for the elastic constants, 7 runs (12 atoms, 180 k-points): from 14 s (3 steps) to 34 s (6 steps) on 16 vCPUs (AMD EPYC), summing to 3.0 min."]}}